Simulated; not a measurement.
{"formula": "C20H12Ag2O4", "space_group": "C2/c", "property": "orbital make-up of the electronic states", "method": {"name": "r²SCAN+rVV10, with Löwdin's projections of the states", "program": "our DFT code", "known_error": "In our tests on 61 crystals, our DFT code and VASP agreed within 0.05 eV on a centre and 1 point on a share nine times in ten, but another choice of orbitals often changes a share by 10 to 60% of itself, and typically moves a centre by 0.1 eV, or by 0.3 for an early metal's d and 0.7 for a metal's p."}, "notes": ["Our DFT code projects the states on free atoms' orbitals, made orthogonal by Löwdin's method, and our own script averages over energy, so counts and shares are approximate.", "A shell's centre is the mean energy of the middle 80% of its filled states, over all its element's atoms, and its marks are the means around their 10% and 90% points. Its count includes its share of the bonds, so a formally empty shell has one too.", "Energies are from the valence-band top, and states are counted down to −12 eV. A shell may have gaps between its marks, so its centre is a mean and needn't be a level. Weight in a distant band can pull a mark far out, and the centre too.", "The shares of the highest filled and the lowest empty state are means over any states that are degenerate with them. Those within 0.3 eV can differ, since a flatter band nearby can outweigh that state.", "The rest of the states lies in shells that aren't named, such as most elements' outer s, or in no orbital, as between the atoms. Most metals' empty p shells aren't projected on, so their neighbours' counts and shares take in part of that weight.", "The remaining notes are on the crystal's structure and ground state.", "r²SCAN+rVV10 puts Cu's and Ag's filled d levels too high, so such a compound's gap is typically 0.6 to 1.1 eV too narrow, and can close."], "caution": "Some of these results are doubtful; see the notes after them.", "structure": {"cell": {"a": 16.413, "b": 11.149, "c": 9.262, "beta": 113.12}, "sites": [["Ag", "8f", 0.0132, 0.1447, 0.407], ["H", "8f", 0.1055, 0.4723, 0.9745], ["H", "8f", 0.1354, 0.3714, 0.1798], ["H", "8f", 0.1546, 0.0899, 0.8778], ["H", "8f", 0.1686, 0.4019, 0.6385], ["H", "8f", 0.2274, 0.5025, 0.9006], ["H", "8f", 0.2615, 0.2847, 0.3984], ["C", "4e", 0, 0.381, 0.25], ["C", "4e", 0, 0.5151, 0.25], ["C", "4e", 0, 0.7648, 0.25], ["C", "4e", 0, 0.8988, 0.25], ["C", "8f", 0.0591, 0.4221, 0.8775], ["C", "8f", 0.0621, 0.2971, 0.8788], ["C", "8f", 0.1329, 0.2365, 0.0119], ["C", "8f", 0.1653, 0.2896, 0.1611], ["C", "8f", 0.1737, 0.1306, 0.9926], ["C", "8f", 0.236, 0.24, 0.2854], ["C", "8f", 0.2253, 0.366, 0.7351], ["C", "8f", 0.2423, 0.0791, 0.1183], ["O", "8f", 0.0197, 0.0488, 0.6472], ["O", "8f", 0.0462, 0.3296, 0.3778]], "relaxed_in": "r²SCAN+rVV10", "starting_structure": "a measured one from the Crystallography Open Database"}, "values": {"filled_shells": {"Ag 4d": {"electrons_per_atom": 9.8, "centre_eV": -2.25, "lower_mark_eV": -3.7, "upper_mark_eV": -1.0}, "H 1s": {"electrons_per_atom": 0.7, "centre_eV": -6.19, "lower_mark_eV": -10.2, "upper_mark_eV": -3.4}, "C 2p": {"electrons_per_atom": 2.7, "centre_eV": -5.15, "lower_mark_eV": -9.7, "upper_mark_eV": -1.4}, "O 2p": {"electrons_per_atom": 4.7, "centre_eV": -4.3, "lower_mark_eV": -8.0, "upper_mark_eV": -1.2}}, "shares_within_0.3_eV_of_the_valence_band_top_percent": {"Ag 4d": 51, "O 2p": 34, "C 2p": 12, "the rest": 3}, "shares_within_0.3_eV_of_the_conduction_band_bottom_percent": {"C 2p": 82, "O 2p": 10, "Ag 4d": 1, "the rest": 7}, "shares_of_the_highest_filled_state_percent": {"Ag 4d": 51, "O 2p": 36, "C 2p": 12, "the rest": 2}, "shares_of_the_lowest_empty_state_percent": {"C 2p": 78, "O 2p": 14, "the rest": 7}}, "ground_state": {"method": "r²SCAN+rVV10", "program": "our DFT code", "energy_above_hull_meV_per_atom": 230, "magnetic_order": "none"}, "notes_on_the_results": {"notes": ["What a shell has below the lowest energy that is counted, as in the 2s bands of N, O and F, is left out, so its count can be short. That limit may run through a band here, so the marks and centres of H 1s may depend on it.", "The remaining notes are on the crystal's structure and ground state.", "Its volume ends 6% smaller than in the measured structure from which it began. The calculation leaves out thermal and zero-point expansion."]}, "run_times": {"this_property": ["Our DFT code, r²SCAN+rVV10 single point with density of states (76 atoms, 3×3×3 k-mesh, 7×7×7 k-mesh for the density of states): 3.1 min on 16 vCPUs (AMD EPYC)."]}}